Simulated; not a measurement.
{"formula": "CaYZnIn", "space_group": "F-43m", "property": "plasma frequency and Fermi velocity", "method": {"name": "r²SCAN", "program": "The DFT code and BoltzTraP2 26.3.1", "known_error": "In our tests on 28 metals, its plasma frequencies missed the measured ones by 13% in the median and were mostly too high, most of all in the magnets Fe and FeSn, at 1.7 and 2.6 times the measured."}, "notes": ["BoltzTraP2 interpolated the bands from 455 irreducible k-points. The sums over the Fermi surface are at 300 K, without spin–orbit coupling. The plasma frequency is Drude's, unscreened. All electrons are taken to have one mean free path λ, which isn't calculated. Correlations that make electrons heavier are left out."], "values": {"plasma_frequency_eV": 4.05, "rms_fermi_velocity_1e5_m_per_s": 6.34, "resistivity_times_mean_free_path_1e-16_ohm_m2": 20.3}, "structure": {"cell": {"a": 7.412}, "sites": [["Ca", "4a", 0, 0, 0], ["Y", "4b", 0.5, 0.5, 0.5], ["Zn", "4c", 0.25, 0.25, 0.25], ["In", "4d", 0.75, 0.75, 0.75]], "relaxed_in": "r²SCAN", "starting_structure": "a calculated one from the Alexandria database"}, "ground_state": {"method": "r²SCAN", "program": "dft", "energy_above_hull_meV_per_atom": 50, "magnetic_order": "none"}, "notes_on_the_results": {"notes": ["On their own k-mesh, these sums have 0.40 states per eV and atom at the Fermi level."]}, "run_times": {"this_property": ["r²SCAN single point with band energies, 7 runs (4 atoms, 432 k-points): from 9 s (bands at 35 k-points) to 29 s (bands at 320 k-points) on 4 vCPUs (Intel Xeon), summing to 2.7 min.", "BoltzTraP2, band interpolation and Boltzmann transport, 4 runs (4 atoms, 3 bands): from 6 s (35 irreducible k-points) to 9 s (455 irreducible k-points) on 4 vCPUs (Intel Xeon), summing to 29 s.", "Together these used 13 vCPU-minutes."]}}